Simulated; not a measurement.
{"formula": "Cu5AlSi2", "space_group": "Pbam", "property": "band gap", "method": {"name": "HSE06, without phonons or spin–orbit coupling", "program": "dft", "known_error": "In our tests HSE06 closed several narrow gaps, of up to 0.3 eV, and an optical one of 0.75 eV. A zero can also be false where the real crystal has a lower symmetry."}, "structure": {"cell": {"a": 5.177, "b": 10.293, "c": 3.656}, "sites": [["Cu", "2a", 0, 0, 0], ["Cu", "4g", 0.0024, 0.2505, 0], ["Cu", "4h", 0.247, 0.6244, 0.5], ["Al", "2c", 0, 0.5, 0], ["Si", "4h", 0.2362, 0.8692, 0.5]], "relaxed_in": "r²SCAN", "starting_structure": "a calculated one from the Alexandria database"}, "values": {"band_gap_eV": 0.0}, "ground_state": {"method": "r²SCAN", "program": "dft", "energy_above_hull_meV_per_atom": 91, "band_gap_eV": 0.0, "magnetic_order": "none"}, "run_times": {"this_property": ["HSE06 single point with band energies (16 atoms, 108 k-points, bands at 11 k-points): 39 s on 16 vCPUs (AMD EPYC)."]}}